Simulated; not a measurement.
{"formula": "CaHfO3", "space_group": "P4mm", "property": "second-order optical susceptibility", "method": {"name": "r²SCAN perturbation theory to third order, for the electrons at low frequency with the ions held", "program": "The DFT code, with our own scripts for the figures over directions", "known_error": "In our tests on 17 crystals with gaps over 1.5 eV in r²SCAN, a main entry was typically 15% from the one measured with infrared light and at worst 3 times it, in NaNO₂, and small entries were far rougher."}, "notes": ["The response has local fields but no excitons, and keeps r²SCAN's own gap, which is about 4.3 eV on its k-mesh, though a mesh can miss the band edges.", "d is half of χ⁽²⁾, in Voigt's notation with x, y and z along a, b and c. Symmetry, and Kleinman's at low frequency, gives the entries that aren't listed, and all change sign in the inverted crystal.", "A powder's d is Kurtz and Perry's root mean square over orientations, which ignores phase matching. The largest d is a size, without its sign.", "Miller's ratio is the powder's d over the cube of the mean linear susceptibility.", "The values leave out spin–orbit coupling.", "The remaining notes are on the crystal's structure and ground state.", "The gap in r²SCAN is typically 20 to 30% too narrow, by our tests."], "caution": "The crystal's structure or ground state is in some doubt; see the notes after the results.", "structure": {"cell": {"a": 4.041, "c": 4.233}, "sites": [["Ca", "1a", 0, 0, 0], ["Hf", "1b", 0.5, 0.5, 0.6009], ["O", "1b", 0.5, 0.5, 0.136], ["O", "2c", 0.5, 0, 0.6801]], "relaxed_in": "r²SCAN", "starting_structure": "a guess, made by putting other elements into a known structure and scaling its cell"}, "values": {"powder_d_pm_per_V": 2.96, "largest_d_with_pump_and_harmonic_polarised_alike_pm_per_V": 3.53, "light_polarised_for_that_d": "at θ = 50° from z, at any φ", "d_pm_per_V": {"d31": 2.74, "d33": 1.62}, "refractive_indices_for_light_polarised": {"across c": 1.981, "along c": 1.948}, "miller_ratio_pm_per_V": 0.124}, "ground_state": {"method": "r²SCAN", "program": "dft", "energy_above_hull_meV_per_atom": 131, "magnetic_order": "none"}, "notes_on_the_results": {"notes": ["The remaining notes are on the crystal's structure and ground state.", "The crystal's relaxation moved far from the starting structure.", "The crystal lies 131 meV per atom above another structure of this formula, one from the Materials Project in space group Pnma."]}, "run_times": {"this_property": ["r²SCAN DFPT Raman tensors and χ⁽²⁾ with their ground state (5 atoms, 4×4×4 k-mesh, 7×7×7 k-mesh for the density and further k-points of its own for the field's response): 56 s on 16 vCPUs (Intel Xeon)."]}}